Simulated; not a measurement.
{"formula": "Si", "space_group": "Fd-3m", "property": "point defect", "of": {"defect": "S on Si's site"}, "method": {"name": "r²SCAN supercell at one k-point, searched from several starting structures in PBEsol, corrected for its size, and set against HSE06's band edges, with the energies of the states that are stable or nearly so from a larger supercell of 128 atoms", "program": "VASP 6.6.1, with our DFT code for the band edges and the permittivity, and pydefect 0.10.1 for the correction", "known_error": "This sort of defect wasn't checked systematically, but donors' levels deeper than 0.1 eV were 0.4 eV from measured ones on average, and anion vacancies' 0.6 eV; formation energies were 0.5 eV off for Schottky and Frenkel pairs, nearly all in halides, and a like calculation of neutral oxygen vacancies was 0.8 eV off; those tests had no larger supercell."}, "notes": ["Charges from +2 to 0 were calculated, in a supercell of 54 atoms whose images lie 11.5 Å apart. There, at one mean-value k-point, away from Γ, VASP relaxed eight defect structures with PBEsol, and then, with r²SCAN, the best at each charge that the defect held. A relaxation stops, often at its first step in the second functional, once it is predicted to gain under 4 meV more in the first or 8 meV in the second, and that gain is counted. One that runs out of steps may have up to 50 meV left. The size correction (after Kumagai and Oba) uses a static permittivity of 11.7.", "Only the nearest neighbours are listed, so longer bonds may be left out."], "caution": "Some of these results are doubtful; see the notes after them.", "structure": {"origin_choice": 2, "cell": {"a": 5.444}, "sites": [["Si", "8a", 0.125, 0.125, 0.125]], "relaxed_in": "r²SCAN", "starting_structure": "a measured one from the Crystallography Open Database"}, "values": {"host_band_gap_eV": 1.15, "stable_charges": [2, 1, 0], "further_charges_may_be_stable": true, "transition_levels": [{"charges": "+2/+1", "above_valence_band_eV": 0.38, "below_conduction_band_eV": 0.76}, {"charges": "+1/0", "above_valence_band_eV": 0.84, "below_conduction_band_eV": 0.3}], "formation_energy_with_fermi_level_at_valence_band_top_eV": {"+2": 1.38, "+1": 1.76, "0": 2.61}, "formation_energy_with_fermi_level_in_mid_gap_eV": 2.34, "growth_for_these_energies": {"favours_the_defect": "most", "chemical_potentials_from_elements_at_0_K_eV": {"S": -1.14, "Si": 0.0}, "in_equilibrium_with": ["solid SiS₂ from the Materials Project"]}, "unpaired_electrons": {"+2": 0, "+1": 1, "0": 0}, "capture_of_a_carrier": {"charge_before": 2, "captures": "electron", "zero_phonon_line_eV": 0.76, "relaxation_energy_eV": 0.09, "mean_phonon_energy_meV": 41, "huang_rhys_factor": 2.3, "classical_barrier_to_nonradiative_capture_eV": 1.17, "emission_peak_if_radiative_eV": 0.67, "emission_width_at_300_K_eV": 0.18}}, "measured": ["Measured on Si (Fd-3m): defect level below the conduction band 0.3 eV (single crystal, for S, deep double donor).", "Measured on Si (Fd-3m): defect level below the conduction band 0.61 eV (for S, double donor, singly ionized state, isolated substitutional).", "Measured on Si (Fd-3m): defect level below the conduction band 0.31 eV (for S, donor).", "Measured on Si (Fd-3m): defect level below the conduction band 0.11 eV (for S, donor).", "Measured on Si (Fd-3m): defect level below the conduction band 613.5 meV (single crystal, for S, double donor, +/2+, isolated tetrahedral, 1s(A1) ground state).", "Measured on Si (Fd-3m): defect level below the conduction band 318 meV, or 0.318 eV (for S, double donor, neutral state D0 (0/+), substitutional).", "Measured on Si (Fd-3m): defect level below the conduction band 0.37 eV (for S, 300 K, donor).", "Measured on Si (Fd-3m): defect level below the conduction band 0.37 eV (single crystal, for S, donor, singly ionized S center, infrared absorption).", "Measured on Si (Fd-3m): defect level below the conduction band 0.3 eV (for S, double donor).", "Measured on Si (Fd-3m): defect level below the conduction band 302 meV, or 0.302 eV (for S, double donor, neutral S0 state (two electrons bound)).", "Measured on Si (Fd-3m): defect level below the conduction band 0.3 eV (single crystal, for S, S0 level (neutral sulfur), donor, thermal emission activation energy, DLTS Arrhenius plot)."], "ground_state": {"method": "r²SCAN", "program": "our DFT code", "energy_above_hull_meV_per_atom": 0, "magnetic_order": "none"}, "notes_on_the_results": {"notes": ["Aligned by the mean electrostatic potential, HSE06's valence-band top lies 0.27 eV below r²SCAN's, and its conduction-band bottom 0.09 eV above r²SCAN's, whose gap is 0.79 eV with the supercell's settings. Unless it is said below, a deep level stays put while those edges move, so its depth changes by that edge's shift.", "With r²SCAN, VASP also relaxed the states that are stable or nearly so in a larger supercell, of 128 atoms whose images lie 15.4 Å apart, and corrected them likewise. That changed their energies by −0.03 eV at +2, +0.05 eV at +1 and +0.05 eV at 0. The results include those changes, while the structures, the relaxation that follows a capture and any other state's energy are the first cell's. Counting from the valence-band top, the first cell alone gave (+2/+1) at 0.30 eV; (+1/0) at 0.85 eV.", "At a charge of +2, it has 4 Si at 2.42 to 2.45 Å, where Si had 4 Si at 2.36 Å. At a charge of +1, with one unpaired electron and 69% of the atoms' spin on two Si and one S, it has 4 Si at 2.40 to 2.48 Å, where Si had 4 Si at 2.36 Å. At a charge of 0, it has 4 Si at 2.37 to 2.51 Å, where Si had 4 Si at 2.36 Å.", "At a charge of +2 the defect can capture an electron from the conduction-band bottom, which frees 0.76 eV. The atoms then move, by 0.9 amu^½ Å in mass-weighted distance, and give 0.09 eV to phonons, so the emission peaks at 0.67 eV. By the forces that set off that motion, the phonons' mean energy is 41 meV, and so the Huang–Rhys factor is 2.3. That makes the band 0.15 eV wide at half its height in the cold, and 0.18 eV at 300 K. The two states' parabolas cross 1.2 eV up, which is the classical barrier to capture without light. Any error in HSE06's gap passes into these energies. Stiff modes rule the phonons' mean energy, so the Huang–Rhys factor is a lower bound. In our tests in GaN, this method's emission peaks were 0.15 to 0.9 eV too low.", "No run was made at a negative charge, since the search stops where PBEsol shows no level of the defect's own for more electrons, so such a state isn't ruled out.", "The remaining notes are on the crystal's structure and ground state.", "At its size, the gap in r²SCAN is typically 20 to 40% too narrow, by our tests, and can be under half the real one."]}, "run_times": {"this_property": ["Our DFT code, r²SCAN single point (2 atoms, 6×6×6 k-mesh): 5 s on 4 vCPUs (Intel Xeon).", "Our DFT code, HSE06 single point with band energies (2 atoms, 7×7×7 k-mesh, bands at 3 k-points): 4 s on 16 vCPUs (Intel Xeon).", "Our DFT code, r²SCAN single point with band energies (2 atoms, 432 k-points, bands at 4 k-points): 5 s on 4 vCPUs (Intel Xeon).", "Our DFT code, r²SCAN DFPT Γ-point phonons, permittivity and Born charges with their ground state (2 atoms, 7×7×7 k-mesh, 12×12×12 k-mesh for the density and further k-points of its own for the field's response): 14 s on 4 vCPUs (Intel Xeon).", "pydefect, finite-size charge corrections, 9 runs: 2 to 3 s each on 4 vCPUs (Intel Xeon), summing to 20 s.", "Its runs, timed or not, include those on the perfect crystal, and any on an element, but not those behind its hull of competing phases."]}}